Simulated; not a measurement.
{"formula": "CsAgBaBr4", "space_group": "P2_1/m", "property": "spin–orbit splittings at the band edges", "method": {"name": "r²SCAN with spin–orbit coupling", "program": "dft", "known_error": "In our tests on 11 semiconductors with no atom heavier than tellurium, r²SCAN's split-off energies were typically 5% under the measured ones (in Carrier and Wei, arXiv:cond-mat/0403409), while its gaps are usually too narrow, and its spin splittings have had only one test against measurement (Sakano et al., arXiv:1205.3005)."}, "notes": ["The bands, and so the gap, were made self-consistent with spin–orbit coupling, with no atom moved.", "The crystal has an inversion, which with time reversal keeps every level twofold, so no band's spins are split.", "Coordinates of k are in the reciprocal axes of the conventional cell.", "The remaining notes are on the crystal's structure and ground state.", "r²SCAN+rVV10 puts Cu's and Ag's filled d levels too high, so such a compound's gap is typically 1 to 2 eV too narrow, and can close."], "values": {"r²SCAN_gap_without_the_coupling_eV": 3.48, "r²SCAN_gap_with_the_coupling_eV": 3.46, "valence_top_at": "zone-boundary point k = (0.5, 0, 0)", "conduction_bottom_at": "Γ", "valence_spin_splitting_meV": 0, "valence_spin_splitting_coefficient_α_eV_Å": 0, "conduction_spin_splitting_meV": 0, "conduction_spin_splitting_coefficient_α_eV_Å": 0}, "structure": {"cell": {"a": 7.306, "b": 7.383, "c": 9.888, "beta": 110.47}, "sites": [["Cs", "2e", 0.2304, 0.25, 0.0562], ["Ag", "2e", 0.7707, 0.25, 0.691], ["Ba", "2e", 0.2391, 0.25, 0.5577], ["Br", "2e", 0.5677, 0.25, 0.409], ["Br", "2e", 0.5903, 0.25, 0.8753], ["Br", "4f", 0.035, 0.5146, 0.7236]], "relaxed_in": "r²SCAN+rVV10", "starting_structure": "a calculated one from the Alexandria database"}, "ground_state": {"method": "r²SCAN+rVV10", "program": "dft", "energy_above_hull_meV_per_atom": 38, "magnetic_order": "none"}, "notes_on_the_results": {"notes": ["Without the coupling, neither edge is a threefold level that lies clear of the other bands, so no split-off energy is given."]}, "run_times": {"this_property": ["r²SCAN single point (14 atoms, 24 k-points): 20 s on 4 vCPUs (Intel Xeon).", "r²SCAN single point (14 atoms, 80 k-points): 10 s on 16 vCPUs (AMD EPYC).", "r²SCAN single point with band energies (14 atoms, 24 k-points, bands at 56 k-points): 14 s on 16 vCPUs (Intel Xeon).", "r²SCAN single point with band energies (14 atoms, 24 k-points, bands at 10 k-points): 28 s on 4 vCPUs (Intel Xeon).", "r²SCAN+SOC single point with band energies (14 atoms, 24 k-points, with a search for the band edges over many further k-points): 46 s on 16 vCPUs (Intel Xeon).", "Together these used 22 vCPU-minutes."]}}